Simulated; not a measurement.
{"formula": "Ti2PdBi", "space_group": "P-3m1", "property": "plasma frequency and Fermi velocity", "method": {"name": "r²SCAN+rVV10", "program": "The DFT code and BoltzTraP2 26.3.1", "known_error": "In our tests on 28 metals, its plasma frequencies missed the measured ones by 13% in the median and were mostly too high, most of all in the magnets Fe and FeSn, at 1.7 and 2.6 times the measured."}, "notes": ["BoltzTraP2 interpolated the bands from 1286 irreducible k-points. The sums over the Fermi surface are at 300 K, without spin–orbit coupling. The plasma frequency is Drude's, unscreened. All electrons are taken to have one mean free path λ, which isn't calculated. Correlations that make electrons heavier are left out.", "These are the figures of the magnetic order that is given, and can change much with that order.", "The remaining notes are on the crystal's structure and ground state.", "r²SCAN+rVV10 can give a metal moments that are too large, or that the real one lacks, and can choose the wrong order."], "caution": "The crystal's structure or ground state is in some doubt; see the notes after the results.", "values": {"plasma_frequency_eV": 2.32, "rms_fermi_velocity_1e5_m_per_s": 2.63, "resistivity_times_mean_free_path_1e-16_ohm_m2": 27.7, "lowest_plasma_frequency_eV": 2.28, "highest_plasma_frequency_eV": 2.4, "resistivity_times_mean_free_path_along_best_axis_1e-16_ohm_m2": 26.7, "resistivity_times_mean_free_path_along_worst_axis_1e-16_ohm_m2": 28.3}, "structure": {"cell": {"a": 4.467, "c": 9.667}, "sites": [["Ti", "2c", 0, 0, 0.1525], ["Ti", "2d", "1/3", "2/3", 0.046], ["Pd", "2d", "1/3", "2/3", 0.7779], ["Bi", "2d", "1/3", "2/3", 0.3532]], "relaxed_in": "r²SCAN+rVV10", "starting_structure": "a calculated one from the Alexandria database"}, "ground_state": {"method": "r²SCAN+rVV10", "program": "dft", "energy_above_hull_meV_per_atom": 69, "magnetic_order": "antiferromagnetic", "kind_of_order_is_decided_in_this_method": false}, "notes_on_the_results": {"notes": ["The plasma frequency is 2.28 eV in the ab plane and 2.40 along c, with a root mean square of 2.32. On their own k-mesh, these sums have 0.62 states per eV and atom at the Fermi level.", "The resistivity times λ is 28.3 × 10⁻¹⁶ Ω m² in the ab plane and 26.7 along c, with a harmonic mean of 27.7.", "The remaining notes are on the crystal's structure and ground state.", "The magnetic order is undecided, since the lowest states are too close to rank with confidence."]}, "run_times": {"this_property": ["r²SCAN+rVV10 single point with band energies, 10 runs (16 atoms, 288 k-points, spin-polarised): from 22 s (bands at 100 k-points) to 2.0 min (bands at 320 k-points) on 16 vCPUs (AMD EPYC), summing to 13 min.", "BoltzTraP2, band interpolation and Boltzmann transport, 4 runs (16 atoms): from 5 s (18 bands, 38 irreducible k-points) to 16 s (20 bands, 1,286 irreducible k-points) on 4 vCPUs (AMD EPYC), summing to 36 s.", "Together these used 3.6 vCPU-hours."]}}